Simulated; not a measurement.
{"formula": "Sr2ZnSb2", "space_group": "Cmc2_1", "property": "relaxed structure and formation energy", "method": {"name": "r²SCAN+rVV10", "program": "dft"}, "notes": ["A learned potential took the relaxation's first steps, and DFT finished it. No distortion of lower symmetry was looked for, except any that an order of spins or orbitals brings, so the crystal may be unstable against one.", "The values with spin–orbit coupling rest on a further run, with no atom moved. All the others leave it out.", "The hull is built from a list of measured and predicted phases of these elements, in the same method. Most of those were relaxed by a learned potential and then loosely by DFT, which in a few left the potential's cell as it was.", "A label such as Sr1 counts that element's sites, in the structure's order.", "The formation energy is relative to fcc Sr (ferromagnetic in r²SCAN+rVV10, unlike the real metal; the moments lower that metal by about 8 meV per Sr atom), hcp Zn and rhombohedral Sb.", "Without spin–orbit coupling, a narrow gap in r²SCAN+rVV10 of a compound of Sb, Te, Hg or Tl can be too wide as well as too narrow.", "With spin–orbit coupling a gap in r²SCAN+rVV10 is usually too narrow, so it needn't be nearer the real one than the gap without."], "structure": {"cell": {"a": 4.641, "b": 17.442, "c": 7.847}, "sites": [["Sr", "4a", 0, 0.0257, 0], ["Sr", "4a", 0, 0.2072, 0.3169], ["Zn", "4a", 0, 0.4117, 0.1493], ["Sb", "4a", 0, 0.1641, 0.7284], ["Sb", "4a", 0, 0.4339, 0.7873]], "relaxed_in": "r²SCAN+rVV10", "before_relaxation": {"source": "a calculated one from the Open Quantum Materials Database", "space_group": "Cmc2_1", "cell": {"a": 4.678, "b": 17.574, "c": 7.962}, "sites": [["Sr", "4a", 0, 0.0259, 0], ["Sr", "4a", 0, 0.207, 0.3223], ["Zn", "4a", 0, 0.4118, 0.1504], ["Sb", "4a", 0, 0.1646, 0.7294], ["Sb", "4a", 0, 0.4334, 0.7876]]}}, "values": {"formation_energy_eV_per_atom": -0.994, "energy_above_hull_meV_per_atom": 23, "cohesive_energy_eV_per_atom": 3.23, "band_gap_eV": 0.71, "gap_is_direct": false, "least_direct_gap_eV": 0.82, "density_g_per_cm3": 5.06, "volume_Å3_per_atom": 31.76, "magnetic_order": "none", "formation_energy_with_spin_orbit_eV_per_atom": -0.994, "band_gap_with_spin_orbit_eV": 0.55, "least_direct_gap_with_spin_orbit_eV": 0.67, "dimensions_of_bonding": 3, "is_polar": true, "nearest_neighbours_Å": {"Zn–Sb": 2.74, "Sr–Sb": 3.22}, "neighbours": {"Sr1": "5 Sb (1 at 3.22, 2 at 3.28 and 2 at 3.31 Å), 4 Zn (2 at 3.27 and 2 at 3.76 Å) and 3 Sr at 4.02 Å [1 more Sb at 3.76 Å]", "Sr2": "5 Sb (2 at 3.30, 1 at 3.32 and 2 at 3.39 Å), 1 Zn at 3.80 Å and 1 Sr at 4.02 Å", "Zn": "4 Sb (2 at 2.74, 1 at 2.87 and 1 at 2.90 Å) and 5 Sr (2 at 3.27, 2 at 3.76 and 1 at 3.80 Å)", "Sb1": "2 Zn at 2.74 Å (116° apart) and 4 Sr (1 at 3.22, 2 at 3.30 and 1 at 3.32 Å) [1 more Sr at 3.76 Å]", "Sb2": "2 Zn at 2.87 and 2.90 Å (120° apart) and 6 Sr (2 at 3.28, 2 at 3.31 and 2 at 3.39 Å)"}, "lowest_mixture_of_other_formulas": [{"formula": "Sr5Sb4", "space_group": "Cmce", "share_of_atoms": 0.49, "formation_energy_eV_per_atom": -1.254, "structure_is_by_analogy": true}, {"formula": "Sr2Zn2Sb3", "space_group": "C2/m", "share_of_atoms": 0.425, "formation_energy_eV_per_atom": -0.772, "structure_is_by_analogy": true}, {"formula": "Sr4Zn51", "space_group": "R-3", "share_of_atoms": 0.085, "formation_energy_eV_per_atom": -0.218, "structure_is_from": "the Materials Project"}], "energy_above_that_mixture_meV_per_atom": -32}, "notes_on_the_results": {"notes": ["The crystal lies 23 meV per atom above another structure of this formula, one built by analogy with a form of Ba₂ZnSb₂, in space group Ibam. That structure has a formation energy of −1.017 eV per atom and 31.4 Å³ per atom, and is listed with 10 atoms in its primitive cell. On its own mesh of k-points, that structure's gap is 0.2 eV in r²SCAN+rVV10 (a full calculation, which looks between those k-points, may find it up to 1 eV narrower, or closed).", "No moments survive from a start with parallel spins.", "The band gap is indirect, from Γ to the zone-boundary point k = (0, 1, 0). The least direct gap lies at Γ. Here k is in the reciprocal axes of the conventional cell."], "on_the_method": {"known_error": "On compounds with a large volume per atom in our tests, it missed measured formation enthalpies by 0.06 eV per atom and volumes by 1.7% on average. Its competing phases and elements may have used any of our builds. Put on one zero, their energies agreed within 0.13 meV per atom in nine of ten, but about one magnetic run in fifty ended in another state."}}, "run_times": {"relaxation_and_ground_state": ["The learned potential PET-MAD, first guess at the structure, which DFT may not use (10 atoms): 11 s on 4 vCPUs (AMD EPYC).", "r²SCAN+rVV10 single point, 4 runs (10 atoms): from 12 s (48 k-points) to 33 s (192 k-points) on 4 vCPUs (AMD EPYC), summing to 86 s.", "r²SCAN+rVV10 relaxation (10 atoms, 60 k-points, 5 steps): 12 s on 16 vCPUs (AMD EPYC).", "r²SCAN+rVV10 single point with band energies (10 atoms, 80 k-points, bands at 102 k-points): 18 s on 16 vCPUs (AMD EPYC).", "r²SCAN+rVV10 single point with band energies (10 atoms, 80 k-points, bands at 17 k-points): 22 s on 4 vCPUs (AMD EPYC).", "r²SCAN+rVV10+SOC single point with band energies, 2 runs (10 atoms, 48 k-points): 20 s (bands at 10 k-points) and 21 s (with a search for the band edges over many further k-points) on 16 vCPUs (AMD EPYC).", "Together these used 27 vCPU-minutes."]}}